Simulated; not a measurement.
{"formula": "EuOs4Sb12", "space_group": "Im-3", "property": "sound speeds, the Debye temperature, and rough estimates of the thermal conductivity", "method": {"name": "Christoffel's equation for sound, starting from the crystal as relaxed in PBEsol", "program": "dft", "run_in": "PBEsol", "by_quantity": ["Debye temperature, longitudinal speed of sound, transverse speed of sound: PBEsol, from the elastic constants"], "in_general": "The elastic constants, from strained cells in the ground state's own method, give the speeds and the Debye temperature. Cahill's model gives the conductivity of a glass, and Slack's formula a rough one for the crystal, with no scattering calculated and the anharmonicity guessed from Poisson's ratio. In our test on 51 measured crystals, with r²SCAN's elastic constants, Slack's was typically off by a factor of 2.6, either way. The ground state's own program gives the stresses. Our own scripts fit the elastic constants to them, and apply the published formulas."}, "structure": {"cell": {"a": 9.311}, "sites": [["Eu", "2a", 0, 0, 0], ["Os", "8c", 0.25, 0.25, 0.25], ["Sb", "24g", 0, 0.1571, 0.3405]], "relaxed_in": "PBEsol", "starting_structure": "a calculated one from the Materials Project"}, "values": {"longitudinal_sound_speed_of_a_polycrystal_in_km/s": 4.24, "shear_sound_speed_of_a_polycrystal_in_km/s": 2.26, "Debye_mean_of_the_sound_speeds_in_km/s": 2.5, "highest_sound_speed_in_any_direction_in_km/s": 4.62, "lowest_sound_speed_in_any_direction_in_km/s": 1.98, "acoustic_impedance_of_a_polycrystal_in_MRayl": 41.4, "Debye_temperature_from_the_elastic_constants_in_K": 259, "least_lattice_thermal_conductivity_at_300_K_by_Cahill's_model_in_W/(m_K)": 0.56, "lattice_thermal_conductivity_at_300_K_by_Slack's_formula_in_W/(m_K)": null}, "notes_on_the_results": {"notes": ["Sound, from the elastic constants by the DFT code's PBEsol: in a polycrystal 4.24 km/s lengthwise and 2.26 in shear, from a bulk modulus of 109 GPa, a shear modulus of 50.0 GPa and a density of 9.77 g/cm³. Its acoustic impedance is 41.4 MRayl.", "The three waves' speeds in km/s are 4.62, 1.98 and 1.98 along a. Over all directions they range from 1.98 to 4.62.", "Debye temperature: 259 K, from a mean speed of 2.50 km/s, which is over the single crystal's directions and weights the slowest waves most.", "Cahill's model gives 0.56 W/(m K) at 300 K for the conductivity that its lattice would have as a glass, which is roughly the least that it could have.", "In PBEsol it is a metal, whose electrons carry and scatter heat, so Slack's estimate is left out."]}, "run_times": {"this_calculation": ["PBEsol relaxation in a fixed cell for the elastic constants, 3 runs (17 atoms, 9×9×9 k-mesh, spin-polarised): from 72 s (3 steps) to 12 min (7 steps) on 16 vCPUs (AMD EPYC), summing to 24 min."]}}